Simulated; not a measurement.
{"formula": "HoAu4", "space_group": "I4/m", "property": "Mössbauer parameters", "of": {"nucleus": "197Au"}, "method": {"name": "r²SCAN", "program": "our DFT code", "known_error": "Those of linear gold(I) were 11 to 38% too small, and those of square-planar gold(III) up to 1.9 mm/s off, most of all where the measured one is near zero."}, "notes": ["Spin–orbit coupling is left out, which can move the gradients at and beside Au. In our tests it moved some heavy elements' by next to nothing, and Bi's in Bi₂Se₃ by over half.", "The remaining notes are on the crystal's structure and ground state.", "Ho is calculated as trivalent, with its 4f electrons held in the core, so their moment and levels are left out. Its PAW file is pslibrary's, regenerated with an added f projector that was set by agreement with VASP.", "The ground state's values with spin–orbit coupling are our DFT code's without it, plus the changes that VASP finds in r²SCAN, since our DFT code can't add it with our PAW files that hold 4f electrons in the core."], "structure": {"cell": {"a": 6.724, "c": 4.175}, "sites": [["Ho", "2a", 0, 0, 0], ["Au", "8h", 0.199, 0.4005, 0]], "relaxed_in": "r²SCAN", "starting_structure": "a measured one from the Crystallography Open Database"}, "values": {"sites": {"Au": {"isomer_shift_mm_per_s": null, "quadrupole_splitting_mm_per_s": -0.92, "Vzz_1e21_V_per_m2": -8.23, "asymmetry": 0.61, "Vzz_axis": "at right angles to c"}}}, "ground_state": {"method": "r²SCAN", "program": "our DFT code", "energy_above_hull_meV_per_atom": 0, "magnetic_order_without_4f_moments": "none"}, "notes_on_the_results": {"notes": ["The parameters are for atoms at rest. Velocities are for the γ ray of 77.3 keV. The splitting has the sign of eQVzz, for the ground level's tabulated quadrupole moment Q of +547 mb (Stone, IAEA, INDC(NDS)-0833, 2021).", "At Au the isomer shift comes out as +2.14 mm/s.", "By Löwdin's projections in our DFT code, Au's d orbitals hold 9.68 electrons, and dxy + dx²−y² − (dxz + dyz)/2 − dz² is −0.02, with z along the axis of Vzz. These counts move charge from anions to cations, so they compare only between sites with like neighbours, and to about 0.03 electron. A positive imbalance makes Vzz more positive, but uneven p orbitals, which aren't counted, often outweigh it.", "The isomer shift is against a source in Pt, from the density at the nucleus by a straight line that is fitted to the measured shifts of 12 sites. It misses those by nearly a fifth of their range, so the shift isn't given as a value. Any hyperfine field from the 4f moments of Ho is left out."]}, "run_times": {"this_property": ["Our DFT code, r²SCAN single point with electric field gradients (5 atoms, 4,320 k-points): 3.6 min on 4 vCPUs (Intel Xeon).", "Our DFT code, r²SCAN single point with electric field gradients on a coarser k-mesh as a check (5 atoms, 2,048 k-points): 25 s on 4 vCPUs (Intel Xeon).", "Our DFT code, r²SCAN single point (5 atoms, 1,215 k-points): 21 s on 4 vCPUs (AMD EPYC).", "Together these used 18 vCPU-minutes."]}}